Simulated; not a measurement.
{"formula": "Hf4MnGa3", "space_group": "Pmm2", "property": "orbital make-up of the electronic states", "method": {"name": "r²SCAN, with Löwdin's projections of the states", "program": "our DFT code", "known_error": "In our tests on 61 crystals, our DFT code and VASP agreed within 0.05 eV on a centre and 1 point on a share nine times in ten, but another choice of orbitals often changes a share by 10 to 60% of itself, and typically moves a centre by 0.1 eV, or by 0.3 for an early metal's d and 0.7 for a metal's p."}, "notes": ["Our DFT code projects the states on free atoms' orbitals, made orthogonal by Löwdin's method, and our own script averages over energy, so counts and shares are approximate.", "A shell's centre is the mean energy of the middle 80% of its filled states, over all its element's atoms, and its marks are the means around their 10% and 90% points. Its count includes its share of the bonds, so a formally empty shell has one too.", "Energies are from the Fermi level, and states are counted down to −12 eV, or −17 for Hf 5d, Ga 4s and Ga 4p. A shell may have gaps between its marks, so its centre is a mean and needn't be a level. Weight in a distant band can pull a mark far out, and the centre too.", "Densities of states are of both spins, and are converged to about 5%, except beside narrow peaks and in dips. Those at the Fermi level are averaged over about 0.1 eV, so beside a steep edge they take in its tail.", "The rest of the states lies in shells that aren't named, such as most elements' outer s, or in no orbital, as between the atoms. Most metals' empty p shells aren't projected on, so their neighbours' counts and shares take in part of that weight.", "These states are calculated without spin–orbit coupling, which would split Hf 5d.", "The remaining notes are on the crystal's structure and ground state.", "r²SCAN can give a metal moments that are too large, or that the real one lacks, and can choose the wrong order."], "structure": {"cell": {"a": 3.739, "b": 3.864, "c": 10.182}, "sites": [["Hf", "1a", 0, 0, 0], ["Hf", "1b", 0, 0.5, 0.2982], ["Hf", "1c", 0.5, 0, 0.5026], ["Hf", "1d", 0.5, 0.5, 0.7969], ["Mn", "1a", 0, 0, 0.7285], ["Ga", "1b", 0, 0.5, 0.5708], ["Ga", "1c", 0.5, 0, 0.2291], ["Ga", "1d", 0.5, 0.5, 0.0736]], "relaxed_in": "r²SCAN", "starting_structure": "a calculated one from the Alexandria database"}, "values": {"filled_shells": {"Hf 5d": {"electrons_per_atom": 3.0, "centre_eV": -1.81, "lower_mark_eV": -5.3, "upper_mark_eV": -0.4}, "Mn 3d": {"electrons_per_atom": 5.6, "centre_eV": -2.61, "lower_mark_eV": -3.6, "upper_mark_eV": -0.9}, "Ga 4s": {"electrons_per_atom": 1.0, "centre_eV": -6.97, "lower_mark_eV": -9.3, "upper_mark_eV": -3.2}, "Ga 4p": {"electrons_per_atom": 2.5, "centre_eV": -2.72, "lower_mark_eV": -6.5, "upper_mark_eV": -0.8}}, "states_at_the_fermi_level_per_eV_per_atom": 0.59, "mean_states_per_eV_per_atom_in_ranges_from_the_fermi_level": {"−1.5 to 0 eV": 0.83, "−0.3 to 0 eV": 0.59, "0 to 0.3 eV": 0.57, "0 to 1.5 eV": 0.56}, "shares_at_the_fermi_level_percent": {"Hf 5d": 68, "Ga 4p": 12, "Mn 3d": 12, "the rest": 7}, "states_at_the_fermi_level_per_eV_per_atom_of_its_element": {"Hf 5d": 0.81, "Mn 3d": 0.56, "Ga 4s": 0.008, "Ga 4p": 0.19}}, "ground_state": {"method": "r²SCAN", "program": "our DFT code", "energy_above_hull_meV_per_atom": 71, "magnetic_order": "antiferromagnetic"}, "notes_on_the_results": {"notes": ["Within 1.5 eV of the Fermi level the density of states, per eV and atom and averaged over about 0.1 eV, is highest (1.00) at −0.75 eV. Within 1.5 eV of the Fermi level it is lowest (0.49) at +1.10 eV."]}, "run_times": {"this_property": ["Our DFT code, r²SCAN single point with density of states (16 atoms, 270 k-points, 1,224-point k-mesh for the density of states, spin-polarised): 4.0 min on 16 vCPUs (AMD EPYC)."]}}